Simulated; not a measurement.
{"formula": "La2MgRh3Ge4", "space_group": "P-4m2", "property": "orbital make-up of the electronic states", "method": {"name": "r²SCAN, with Löwdin's projections of the states", "program": "our DFT code", "known_error": "In our tests on 61 crystals, our DFT code and VASP agreed within 0.05 eV on a centre and 1 point on a share nine times in ten, but another choice of orbitals often changes a share by 10 to 60% of itself, and typically moves a centre by 0.1 eV, or by 0.3 for an early metal's d and 0.7 for a metal's p."}, "notes": ["Our DFT code projects the states on free atoms' orbitals, made orthogonal by Löwdin's method, and our own script averages over energy, so counts and shares are approximate.", "A shell's centre is the mean energy of the middle 80% of its filled states, over all its element's atoms, and its marks are the means around their 10% and 90% points. Its count includes its share of the bonds, so a formally empty shell has one too.", "Energies are from the Fermi level, and states are counted down to −12 eV, or −17 for La 5d, Ge 4s and Ge 4p. A shell may have gaps between its marks, so its centre is a mean and needn't be a level. Weight in a distant band can pull a mark far out, and the centre too.", "Densities of states are of both spins, and are converged to about 5%, except beside narrow peaks and in dips. Those at the Fermi level are averaged over about 0.1 eV, so beside a steep edge they take in its tail.", "The rest of the states lies in shells that aren't named, such as most elements' outer s, or in no orbital, as between the atoms. Most metals' empty p shells aren't projected on, so their neighbours' counts and shares take in part of that weight.", "The d shell of La is wide enough to take in part of the neighbours' states, so its weight in the filled states and at the Fermi level can be too high.", "The f shell of La is empty in the free atom, so its count is mixed in from other states, and its weight in the filled states and at the Fermi level depends much on the projection."], "values": {"filled_shells": {"La 5d": {"electrons_per_atom": 2.2, "centre_eV": -2.41, "lower_mark_eV": -7.7, "upper_mark_eV": -0.3}, "La 4f": {"electrons_per_atom": 0.2, "centre_eV": -1.7, "lower_mark_eV": -5.0, "upper_mark_eV": -0.2}, "Rh 4d": {"electrons_per_atom": 8.4, "centre_eV": -2.47, "lower_mark_eV": -4.4, "upper_mark_eV": -0.9}, "Ge 4s": {"electrons_per_atom": 1.4, "centre_eV": -8.83, "lower_mark_eV": -10.2, "upper_mark_eV": -5.0}, "Ge 4p": {"electrons_per_atom": 2.9, "centre_eV": -2.94, "lower_mark_eV": -5.8, "upper_mark_eV": -0.5}}, "states_at_the_fermi_level_per_eV_per_atom": 0.59, "mean_states_per_eV_per_atom_in_ranges_from_the_fermi_level": {"−1.5 to 0 eV": 0.73, "−0.3 to 0 eV": 0.68, "0 to 0.3 eV": 0.51, "0 to 1.5 eV": 0.39}, "shares_at_the_fermi_level_percent": {"Rh 4d": 34, "Ge 4p": 33, "La 5d": 22, "La 4f": 3, "Ge 4s": 2, "the rest": 6}, "states_at_the_fermi_level_per_eV_per_atom_of_its_element": {"La 5d": 0.67, "La 4f": 0.091, "Rh 4d": 0.67, "Ge 4s": 0.026, "Ge 4p": 0.49}}, "structure": {"cell": {"a": 4.314, "c": 10.446}, "sites": [["La", "2g", 0, 0.5, 0.2623], ["Mg", "1a", 0, 0, 0], ["Rh", "1b", 0.5, 0.5, 0], ["Rh", "2g", 0, 0.5, 0.6178], ["Ge", "1c", 0.5, 0.5, 0.5], ["Ge", "1d", 0, 0, 0.5], ["Ge", "2g", 0, 0.5, 0.8546]], "relaxed_in": "r²SCAN", "starting_structure": "a calculated one from the Alexandria database"}, "ground_state": {"method": "r²SCAN", "program": "our DFT code", "energy_above_hull_meV_per_atom": 56, "magnetic_order": "none"}, "notes_on_the_results": {"notes": ["Within 1.5 eV of the Fermi level the density of states, per eV and atom and averaged over about 0.1 eV, is highest (0.84) at −1.15 eV. Within 1.5 eV of the Fermi level it is lowest (0.30) at +1.15 eV."]}, "run_times": {"this_property": ["Our DFT code, r²SCAN single point with density of states (10 atoms, 256 k-points, 1,575-point k-mesh for the density of states): 32 s on 16 vCPUs (AMD EPYC)."]}}